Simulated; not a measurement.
{"what": "The passage of one Li atom through monolayer 1H-TaS₂ with two S vacancies, one in each face and as close as they can be.", "series": ["Metals through monolayer 1H-TaS₂ with two S vacancies, one in each face and as close as they can be (the metal changes)", "Li through openings in monolayer 1H-TaS₂ (the opening changes)", "Li through sheets with two chalcogen vacancies, one in each face and as close as they can be (the sheet changes)"], "method": "Plane-wave PAW DFT in our DFT code, with a smooth cutoff about 330 eV, Gaussian smearing of 0.1 eV, a dipole correction and a search for lower electronic states at each minimum and top. Structures, and every value that names no other method, are from rev-vdW-DF2 on a shifted 2×2 k-mesh, at its own lattice constant. The values of r²SCAN+rVV10, RPBE are single points at those structures, and not their own minima or saddles. RPBE has no dispersion. In our tests r²SCAN+rVV10 made cells of this sheet magnetic with no guest, which is probably false and makes that method's values noisy. Each value under energies includes the change that rev-vdW-DF2 gave on a shifted 4×4 k-mesh. The periodic cell is neutral, with one guest, and the sheet free-standing, with no substrate, metal film or field. Energies are static, with no zero-point or thermal terms, and with collinear spin and no spin–orbit coupling.", "search": "The learned potential PET-MAD-S 1.6 proposed the structures: it dropped the atom on up to ten spots of each face (or of one, where they're alike) and put it at 16 random places in the sheet, all within 2.5 Å of the defect's middle, and relaxed 14 ways through, of which 3 had their minima relaxed in DFT. The minima and tops given here were then relaxed in rev-vdW-DF2, with every atom free and the cell fixed, the tops by a climbing elastic band. The atom was also dropped into the widest channel in rev-vdW-DF2 itself. The path is the lowest over all those hops, which may be joined through copies by symmetry. Hops that looked far lower than the highest weren't climbed. No path was tried on which the atom stays behind in place of one of the sheet's, so a lower route may exist.", "lab_check": "The barriers are unchecked, as we found no measured one for a metal's passage through a known opening. Against related measurements, mostly on supported sheets or bulk crystals, r²SCAN+rVV10 missed two of our marks. Taking a top under the free atom's energy plus 0.3 eV as passable, it gave 4 of 5 reported outcomes (3 of them inferred with DFT's help), but not the only one that was blocked, Au at bilayer silica. For K on graphene it gave a binding 46% (0.46 eV) stronger, and a height just over 7% lower, than those on graphite, against marks of 25% and 7%. It met our marks on 6 bond lengths in graphene's holes (1.2% off on average; 4 are EXAFS fits of N-doped carbon powders) and on adatoms' sites and magnetism (5 of 6 right, but not Co's site).", "known_errors": "The search can miss a lower path or minimum. A second one, with other random starts and twice the effort, moved 5 of 58 random cases' barriers by over 0.1 eV: one down by 0.4 eV (53%), and four up by 8 to 14%. Another learned potential led DFT to a barrier over 0.1 eV lower in 2 of 27 (by 4 to 5%), and to such a deeper minimum in 1 of 28 (by 7% of its binding). Cells about twice as large moved 10 barriers by 0.05 eV on average (1.5% of their mean, but 45% of the smallest), and their binding energies by up to 7%, though the cases that depend most on the k-mesh weren't among them. In 4 cases VASP, on the same structures, differed by up to 0.02 eV in the barrier (at most 8%) and up to 0.13 eV in the binding energy (29% of that one).", "definitions": "A minimum counts if the guest has pulled none of the sheet's atoms from its place and lies within 3.3 Å of the defect's axis, or else only where no other was found. A landing is the lowest such one that an atom dropped from that side relaxed into, which can lie within the sheet, or at which the proposed paths stopped at over 2.1 Å from the middle on that side, if the way from there has the same top. A barrier is the path's top over that landing, so it leaves out the energy to get away again afterwards. The binding energy is the free atom's and the empty sheet's, less that of the deepest minimum that counts, which needn't lie on the path. A height is over the sheet's middle plane, as that lies about the atom. The solid metal is bcc Li.", "empty_sheet": {"cell": "Ta16S30", "unstrained_lattice_constant_A": 3.325, "faces_are_alike": true, "widest_straight_channel_radius_to_the_nuclei_A": 1.89, "cell_moment_muB": {"rev-vdW-DF2": 0.0, "r²SCAN+rVV10": 0.42, "RPBE": 0.0}, "work_function_of_the_upper_face_eV": 5.96, "about": "This is the lowest form that was found from starts near the plain cut. One whose atoms have hopped to other sites could be lower.", "largest_move_as_the_opening_relaxed_A": 0.08}, "free_atom_moment_muB": {"rev-vdW-DF2": 1.0, "r²SCAN+rVV10": 1.0, "RPBE": 1.0}, "outcome": "In rev-vdW-DF2 the cell's moment is 1 μB at the upper landing and 0 at the top, so the barrier assumes that the spin changes freely on the way.", "energies": {"barrier_from_above_eV": {"rev-vdW-DF2": 2.83, "r²SCAN+rVV10": 2.95, "RPBE": 2.81}, "binding_energy_eV": {"rev-vdW-DF2": 3.04, "r²SCAN+rVV10": 3.21, "RPBE": 2.77}, "top_over_the_free_atom_eV": {"rev-vdW-DF2": -0.21, "r²SCAN+rVV10": -0.26, "RPBE": 0.04}, "deepest_minimum_over_the_solid_metal_eV": {"rev-vdW-DF2": -1.48}, "top_over_the_solid_metal_eV": {"rev-vdW-DF2": 1.35}, "deepest_minimum_over_an_adatom_on_the_perfect_sheet_eV": {"rev-vdW-DF2": 0.54, "r²SCAN+rVV10": 0.31, "RPBE": 0.49}, "top_over_an_adatom_on_the_perfect_sheet_eV": {"rev-vdW-DF2": 3.38, "r²SCAN+rVV10": 3.26, "RPBE": 3.3}}, "agreement": {"barrier_from_above": "The 3 functionals span 0.14 eV (5% of rev-vdW-DF2's value), and agree on the sign.", "binding_energy": "The 3 functionals span 0.44 eV (14% of rev-vdW-DF2's value), and agree on the sign.", "top_over_the_free_atom": "The 3 functionals span 0.30 eV (143% of rev-vdW-DF2's value), and differ in sign."}, "rates": {"about": "log₁₀ of the passages a second of an atom at the upper landing, by Arrhenius's law with an assumed, and not calculated, attempt frequency of 10¹³ per second. It leaves out getting away on the far side, and the atom's leaving by easier ways.", "at_100_C": {"rev-vdW-DF2": -25.2, "r²SCAN+rVV10": -26.8, "RPBE": -25.0, "spread_in_decades": 1.9}, "at_400_C": {"rev-vdW-DF2": -8.2, "r²SCAN+rVV10": -9.1, "RPBE": -8.0, "spread_in_decades": 1.0}}, "landing_from_above": {"height_A": 2.7, "nearest_neighbours_A": {"S": [2.39, 2.39], "Ta": [3.21, 3.21]}, "guest_hirshfeld_moment_muB": 0.03, "guest_bader_charge_e": 0.9, "largest_move_of_a_sheet_atom_A": 0.16, "cell_moment_muB": {"rev-vdW-DF2": 1.45, "r²SCAN+rVV10": 3.37, "RPBE": 2.05}, "work_function_of_the_upper_face_eV": 5.39}, "top_of_the_path": {"height_A": -0.72, "nearest_neighbours_A": {"S": [2.3, 2.32, 2.33], "Ta": [2.83, 2.89, 2.93]}, "guest_hirshfeld_moment_muB": 0.0, "guest_bader_charge_e": 0.85, "sheet_bonds_opened": ["S–Ta from 2.42 to 3.96 Å", "S–Ta from 2.42 to 4.57 Å", "S–Ta from 2.50 to 4.58 Å"], "sheet_bonds_made": ["S–Ta from 4.12 to 2.41 Å", "S–Ta from 4.07 to 2.52 Å"], "largest_move_of_a_sheet_atom_A": 2.36, "cell_moment_muB": {"rev-vdW-DF2": 0.0, "r²SCAN+rVV10": 1.1, "RPBE": 0.0}, "work_function_of_the_upper_face_eV": 5.78, "energy_of_bending_the_sheet_alone_eV": 3.04}, "lower_minimum_with_an_atom_of_the_sheet_out_of_its_place": {"under_the_deepest_that_counts_eV": 0.62, "height_A": -3.02, "from_the_axis_A": 5.18, "nearest_neighbours_A": {"S": [2.37, 2.41, 2.42], "Ta": [3.05]}, "sheet_bonds_opened": ["S–Ta from 2.48 to 3.91 Å", "S–Ta from 2.52 to 4.98 Å"], "sheet_bonds_made": ["S–Ta from 5.28 to 2.40 Å", "S–Ta from 4.08 to 2.38 Å"]}, "lower_minimum_away_from_the_opening": {"under_the_deepest_that_counts_eV": 0.39, "height_A": 3.01, "from_the_axis_A": 3.87, "nearest_neighbours_A": {"S": [2.39, 2.43, 2.43], "Ta": [3.04]}}, "path": {"about": "From above to below, in rev-vdW-DF2, without the finer mesh. Energies count from the landing from above, and the images' include the smearing's entropy.", "steps": [{"minimum_eV": 0.0, "height_A": 2.7, "nearest_neighbours_A": {"S": [2.39, 2.39], "Ta": [3.21, 3.21]}}, {"hop": "climbed", "top_eV": 2.73, "images_height_A": [2.7, 2.72, 2.47, 2.29, 2.24, 2.34, 2.05, 1.56, 0.92], "images_eV": [0.0, 0.08, 1.26, 2.23, 2.25, 2.15, 2.76, 2.47, 2.35], "images_cell_moment_muB": [1.4, 1.5, 0.5, 0.0, 0.0, 0.0, 0.0, 0.0, 0.0], "its_dips_relaxed": [{"minimum_eV": 0.41, "height_A": 2.89, "nearest_neighbours_A": {"S": [2.37, 2.39, 2.4]}}]}, {"minimum_eV": 2.32, "height_A": 0.92, "nearest_neighbours_A": {"S": [2.27, 2.31], "Ta": [2.86]}}, {"hop": "climbed", "top_eV": 2.82, "images_height_A": [0.92, 0.11, -0.72, -1.57, -1.7, -2.2, -2.39, -2.59, -2.75], "images_eV": [2.35, 2.55, 2.85, 2.66, 2.66, 1.45, 0.67, -0.08, -0.08], "images_cell_moment_muB": [0, 0, 0, 0, 0, 0, 0, 0, 0]}, {"minimum_eV": -0.1, "height_A": -2.75, "nearest_neighbours_A": {"S": [2.32, 2.41, 2.49]}}, {"hop": "climbed", "top_eV": 0.72, "images_height_A": [-2.75, -2.7, -2.41, -2.37, -2.62, -2.6, -2.71, -2.84, -2.96], "images_eV": [-0.08, -0.13, 0.02, 0.11, 0.16, 0.74, 0.58, 0.35, -0.3], "images_cell_moment_muB": [0, 0, 0, 0, 0, 0, 0, 0, 0]}, {"minimum_eV": -0.31, "height_A": -2.96, "nearest_neighbours_A": {"S": [2.35, 2.41, 2.41]}}, {"hop": "not climbed, as it looked far lower than the highest"}, {"minimum_eV": 0.0, "height_A": -2.7, "nearest_neighbours_A": {"S": [2.39, 2.39], "Ta": [3.21, 3.21]}}], "crosses_this_far_from_the_axis_A": 2.5, "higher_paths_tops_eV": [2.86, 2.97]}, "structures": {"about": "Cartesian positions in Å, from rev-vdW-DF2, of the guest and of 24 of the sheet's atoms about its way.", "cell": [[13.302, 0.0, 0.0], [-6.651, 11.52, 0.0], [0.0, 0.0, 17.0]], "empty": ["Ta -1.70 0.98 0.00", "Ta -3.27 3.82 0.00", "S -1.63 2.81 1.59", "S -1.63 2.81 -1.59", "Ta 0.00 -1.87 0.00", "S 1.60 -2.83 1.56", "S 1.60 -2.83 -1.56", "Ta 1.62 0.94 0.00", "S 3.25 0.03 1.56", "S 3.25 0.03 -1.56", "Ta -0.02 3.83 0.00", "S 1.65 2.81 1.55", "S 1.65 2.81 -1.55", "S 0.02 5.75 1.58", "S -4.97 -2.89 1.58", "S -4.97 -2.89 -1.58", "Ta -4.94 0.92 0.00", "S -3.25 0.01 1.59", "S -3.25 0.01 -1.59", "S -4.98 2.88 1.53", "S -4.98 2.88 -1.53", "Ta -3.33 -1.90 0.00", "S -1.61 -2.83 1.55", "S -1.61 -2.83 -1.55"], "landing_from_above": ["Li -1.29 -0.73 2.69", "Ta -1.56 0.92 -0.05", "Ta -3.32 3.88 0.00", "S -1.63 2.78 1.54", "S -1.65 2.82 -1.56", "Ta 0.01 -1.82 -0.04", "S 1.60 -2.80 1.54", "S 1.62 -2.83 -1.56", "Ta 1.57 0.91 0.01", "S 3.24 0.02 1.55", "S 3.25 0.03 -1.54", "Ta 0.00 3.82 -0.01", "S 1.63 2.80 1.56", "S 1.65 2.80 -1.54", "S 0.00 5.76 1.56", "S -4.98 -2.88 1.56", "S -4.99 -2.88 -1.56", "Ta -5.03 0.94 0.00", "S -3.24 0.02 1.55", "S -3.27 0.03 -1.54", "S -4.96 2.87 1.55", "S -4.97 2.87 -1.54", "Ta -3.31 -1.91 -0.02", "S -1.60 -2.82 1.56", "S -1.61 -2.84 -1.55"], "top_of_the_path": ["Li -2.83 1.33 -0.69", "Ta -0.09 1.24 -1.71", "Ta -3.31 3.98 0.18", "S -1.76 2.83 1.52", "S -1.67 3.03 -1.74", "Ta -0.10 -2.03 -0.36", "S 1.44 -2.73 1.42", "S 1.65 -2.88 -1.72", "Ta 1.73 1.14 0.24", "S 3.17 -0.11 1.72", "S 3.19 0.04 -1.46", "Ta -0.13 3.88 0.04", "S 1.54 2.99 1.70", "S 1.65 2.91 -1.57", "S -0.04 5.81 1.55", "S -4.95 -2.85 1.48", "S -5.11 -2.82 -1.62", "Ta -5.38 1.12 0.66", "S -3.46 -0.04 1.10", "S -1.69 -0.48 -1.54", "S -5.04 3.09 1.91", "S -4.93 2.71 -1.22", "Ta -3.28 -2.09 -0.23", "S -1.67 -2.84 1.38", "S -1.72 -3.25 -1.79"]}, "run_times": ["relaxation with rev-vdW-DF2 in our DFT code (3 atoms): 9 s on 8 vCPUs (AMD EPYC).", "starting structures, relaxed by the learned potential PET-MAD-S 1.6 (46 atoms): 27 s on 4 vCPUs (AMD EPYC).", "rev-vdW-DF2 relaxations in our DFT code, with searches for lower electronic states, 32 runs (46 to 47 atoms): 79 to 354 s each on 16 vCPUs (AMD EPYC).", "a search for resting places and paths, by the learned potential PET-MAD-S 1.6 (47 atoms): 1,157 s on 8 vCPUs (AMD EPYC).", "rev-vdW-DF2 climbing elastic band in our DFT code, with a search for lower electronic states at its top, 8 runs (47 atoms): 274 to 1,253 s each on 16 vCPUs (AMD EPYC).", "single points in our DFT code, with searches for lower electronic states, by rev-vdW-DF2, r²SCAN+rVV10, RPBE, 4 runs (1 to 47 atoms): 37 to 1,248 s each on 16 vCPUs (AMD EPYC).", "single points in our DFT code, with searches for lower electronic states, by rev-vdW-DF2 (46 atoms): 75 s on 16 vCPUs (AMD EPYC).", "rev-vdW-DF2 relaxation of the solid metal in our DFT code (1 atoms): 13 s on 8 vCPUs (Intel Xeon)."]}